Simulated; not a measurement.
{"title": "Zr dissolved in WC", "series": ["Guests in WC, on the W site", "Zr in conducting carbides, on a metal's site"], "method": "Plane-wave PAW DFT in our DFT code, in a neutral periodic cell of the ideal crystal, of fixed size, at 0 K, with no zero-point energy or spin–orbit coupling. The learned potential PET-OMat-S 1.0 proposed starting structures, and gives none of the values. r²SCAN relaxed them with quicker settings: a 2×2×2 k-mesh, a smearing of 0.2 eV, coarser grids, larger cores for a host's late metals, and plane waves that fade out around 390 eV. r²SCAN's energies are single points at those structures, on a 6×6×6 mesh (interpolated from a coarser one) with that cutoff at 390 eV and a search for lower electronic and magnetic states, and are extrapolated from a smearing of 0.1 eV to none. PBEsol, RPBE and optB86b-vdW gave single points on the coarse mesh, with spin only where r²SCAN has moments and with those structures stretched to each one's own lattice, and take r²SCAN's correction for the mesh.", "definitions": "A solution energy is that of putting one guest atom in the crystal, and is positive where that costs energy. The guest comes from hexagonal close-packed Zr. A removed host atom goes to a reservoir at either of two limits. Each is where the host meets that pure element (body-centred cubic W; diamond) or, if that comes first, where the other element's vacancies cost nothing. Each method has its own limits, which are named as in r²SCAN. These are outer bounds, which ignore antisites, the host's other compounds and any that the guest would form. A relaxation volume is by how much the defect would swell the crystal at a fixed shape (which the bulk modulus also assumes), from the cell's pressure. The strain energy is roughly what that swelling would take off the solution energy, and hasn't been taken off. A route's highest saddle includes the making of any vacancy, and so is its activation energy in equilibrium, along its easiest direction. Routes and sites that aren't listed aren't compared, and may be lower.", "known_errors": "These solution energies haven't been checked against measurements. In compounds, activation energies were on average 51% off the measured ones, and 9 of 10 were too high. That misses our mark for the values. In tests, a final mesh 1.6 times as dense moved 9 solution energies by 0.03 eV on average (0.9% of their size, and 0.06 eV at most). Cells of twice the size moved 15 solution energies by 0.05 eV on average (1.4% of their size, and 0.19 eV at most). VASP in our DFT code's place moved 9 solution energies by 0.01 eV on average (0.3% of their size, and 0.03 eV at most).", "doubts": ["Some of these results are doubtful; see the notes after them."], "host": {"name": "WC", "structure": "WC type", "space_group": "P-6m2 (187)", "r²SCAN lattice constants, Å": [2.913, 2.913, 2.836], "r²SCAN bulk modulus, GPa": 404, "supercell": "128 sites, at least 11.34 Å from their images", "formation energy, eV per atom": {"r²SCAN": -0.23, "PBEsol": -0.25, "RPBE": -0.2, "optB86b-vdW": -0.25}, "r²SCAN mean Bader charges, e": {"W": 1.49, "C": -1.49}, "r²SCAN chemical potentials, in eV from the pure elements'": {"W-rich": {"W": 0.0, "C": -0.46}, "C-rich": {"W": -0.46, "C": 0.0}}}, "sites": {"on the W site": {"solution energy, eV": {"against pure W": {"r²SCAN": 1.08, "PBEsol": 1.08, "RPBE": 1.03, "optB86b-vdW": 0.94}, "W-rich": {"r²SCAN": 1.08, "PBEsol": 1.08, "RPBE": 1.03, "optB86b-vdW": 0.94}, "C-rich": {"r²SCAN": 0.62, "PBEsol": 0.59, "RPBE": 0.62, "optB86b-vdW": 0.45}}, "agreement": "r²SCAN, PBEsol, RPBE and optB86b-vdW put its value against pure W from 0.94 to 1.08 eV, a spread of 13% of r²SCAN's value.", "in r²SCAN": {"guest's nearest atoms' distances, Å": {"C": [2.28, 2.28, 2.28, 2.28, 2.28, 2.28], "W": [2.85, 2.85, 2.93, 2.93, 2.94, 2.94, 2.94, 2.94]}, "guest's Bader charge, e": 1.82, "guest's Bader volume, Å³": 10.3, "guest's moment, μB": 0.0, "relaxation volume, Å³": 4.9, "those distances in the perfect crystal, Å": {"C": [2.2, 2.2, 2.2, 2.2, 2.2, 2.2], "W": [2.84, 2.84]}, "guest's distance from the site, Å": 0.0, "largest move of a host atom, Å": 0.08, "strain energy of the fixed cell, eV": 0.02, "atoms around the guest (x y z from it, Å)": "C 0.00 1.74 -1.48; C -1.50 -0.87 -1.48; C 0.00 1.74 1.48; C -1.50 -0.87 1.48; C 1.51 -0.87 -1.48; C 1.51 -0.87 1.48; W 0.00 0.00 -2.85; W 0.00 0.00 2.85; W -1.46 2.54 0.00; W -2.93 0.00 0.00; W 1.47 2.54 0.00; W 2.94 0.00 0.00; W -1.47 -2.54 0.00; W 1.47 -2.54 0.00"}}}, "compared": {"W-rich": {"each route's highest saddle over the guest on its lowest site, eV": {"by W vacancies": {"r²SCAN": 9.7, "PBEsol": 10.1, "RPBE": 9.21, "optB86b-vdW": 9.82}}}, "C-rich": {"each route's highest saddle over the guest on its lowest site, eV": {"by W vacancies": {"r²SCAN": 9.24, "PBEsol": 9.6, "RPBE": 8.81, "optB86b-vdW": 9.33}}}}, "notes_on_the_results": {"doubts": ["In r²SCAN the guest and a vacancy on the W sites still attract by 0.25 eV when 5.05 Å apart. If that comes from the cell's size, that site's solution, binding and activation energies are off by up to as much.", "The route by W vacancies has doubts, which its own record lists."]}, "run_times": ["r²SCAN relaxation of the perfect supercell, in our DFT code (128 atoms): 47 s on 16 vCPUs (AMD EPYC).", "r²SCAN single points at the full cutoff, on the fine mesh with a search for lower electronic states, and on the coarse mesh, in our DFT code (128 atoms): 577 s on 16 vCPUs (AMD EPYC).", "single points in PBEsol, RPBE, optB86b-vdW, in our DFT code (128 atoms): 96 s on 8 vCPUs (AMD EPYC).", "relaxations of a reference crystal or molecule in each functional, in our DFT code, 8 runs (1 to 8 atoms): 4 to 17 s each on 8 vCPUs (AMD EPYC).", "a search for single sites' forms with the learned potential PET-OMat-S 1.0, which only proposes structures (128 atoms): 70 s on 4 vCPUs (AMD EPYC).", "r²SCAN relaxations of one site, in our DFT code (128 atoms): 112 s on 8 vCPUs (Intel Xeon 6975P-C).", "r²SCAN single points at the full cutoff, on the fine mesh with a search for lower electronic states, and on the coarse mesh, in our DFT code (128 atoms): 30 s on one H100.", "single points in PBEsol, RPBE, optB86b-vdW, in our DFT code (128 atoms): 10 s on one H100."]}